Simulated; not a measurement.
{"film": "amorphous In–Ga–Zn oxide (In:Ga:Zn = 3:2:1)", "defect": "an oxygen vacancy", "series": "Oxygen vacancies in amorphous In–Ga–Zn oxide (In:Ga:Zn = 3:2:1), from site to site", "method": "Plane-wave PAW DFT in our DFT code, at the one k-point (¼, ¼, ¼) and at the film's own fixed lattice. r²SCAN found the structures, with the middle of a smooth cutoff at 330 eV in the searches and then at 540 eV. HSE06, DD-PBE0 and HISS are single points at those structures, at 510 eV. DD-PBE0 has 1/ε∞ = 0.267 of exact exchange, by the film's calculated ε∞, and HISS is a double range-separated hybrid. An even number of electrons was relaxed without spin, and then tested for a lower magnetic state in r²SCAN, but in the hybrids only at saddles with a narrow gap. \"HSE06, relaxed\" is no single point, but has each structure converged again in HSE06. At each charge DFT relaxed starting structures about the site, and for a full shell that stayed there a learned potential proposed more. The lowest form at the site was taken, which needn't be the lowest in the cell. Where hops were searched, it then settled, step by step, into any lower minimum that it reaches with its electrons kept, either over less than 0.2 eV or, if that minimum is no hop away, by a way no higher than its lowest hop. Values are for the settled form unless they say otherwise. A vacancy lies at that O site of the perfect film which is left over when all O are matched to those by the least movement, so it can move while trapped electrons stay on some of the same metals. An ionised one often settles at another site, and its main level then includes that move. Annealing, which wasn't done, would let an ionised one find lower sites and the glass close up further about it, and so raise its levels. A formation energy has the Fermi level at the conduction edge, counts O from ½O₂ and H from ½H₂ at rest, and has Kumagai and Oba's correction for a charge's images. A level (q/q′) is the Fermi level at which those charges tie. Levels are counted from the same method's conduction edge in the perfect cell, with its atoms at rest, so a negative one is in the gap and a positive one in the band. That edge is at Γ, from a 2×2×2 mesh. Electrons that spread over more than a quarter of the atoms are the band's, and give no value. Atoms' shares and charges, lengths and harmonic wavenumbers are r²SCAN's. A free energy adds the ideal gas and three modes for each atom that comes or goes, and no other change in the film's vibrations or edges. To see whether the glass itself had relaxed, each full shell's form was undone, with any missing O put back in the best of up to 25 holes. A form one hop away wasn't, and may include such a gain. It's the end of one of the lowest few hops, and others may end lower. In, Ga and Zn count as bonded to O within 2.65, 2.35 and 2.5 Å, and to H within 2.45, 2.2 and 2.25. A bond to O is broken or made if it passes that by 0.15 Å on both sides. Coordinates are in Å from the O, the vacant site, the H or the middle of two H.", "film's_making": "The film is modelled by 8 cubic, periodic and stoichiometric cells of 174 atoms, with no surface and no hydrogen of their own. A learned potential cooled each from a melt, at 10 K/ps from 1,900 to 700 K, at no pressure. r²SCAN relaxed the cells to zero pressure, though a cube keeps a shear stress of about 1 GPa, and aged them: it put a vacancy (neutral, and +2) or a proton at each O, or a hydride beside each metal atom, relaxed, undid that and relaxed again, and kept any form that was over 0.04 eV lower with no O–O or metal–metal bond. A wider search can still find lower ones. A sputtered or ALD film isn't made so, and its structure may differ.", "known_errors": "At 34 sites r²SCAN's search was repeated with twice the effort and another seed. Of their 60 forms, 49 kept their energy within 0.05 eV. Seven came out lower, by up to 0.4 eV (about 30% of r²SCAN's gap), and four higher, by up to 0.75. Forms in five compositions were relaxed again in cells eight times as large, in r²SCAN at the lower cutoff and with no new search. Some bare vacancies then gave their electrons to the band, and fell by 0.4 to 1.5 eV (30% of r²SCAN's gap or more), so the small cell can hold forms that a film wouldn't. They were all three neutral ones whose filled level lay within 0.3 eV of the conduction edge, three of 13 from there to 0.7, and seven of nine at +1 within 0.6, but none of 13 deeper forms. With electrons kept at the defect, 39 levels moved by 0.05 eV (root mean square; 4% of that gap), and 81 formation energies by 0.06, but 20 others, in which more than five atoms move over 0.5 Å, by 0.18 (15%). At the same structures, 16 r²SCAN levels differed in VASP by 0.04 eV, and 40 formation energies by 0.07 (root mean squares; 3 and 5% of the gap). From each method's conduction edge, 29 levels lay on average 0.57 eV higher in r²SCAN than in the RPA with G₀W₀'s edge, and 0.40 higher in HSE06 (19 and 14% of G₀W₀'s gap). DD-PBE0's and HISS's differed from the RPA's by 2 and 5% of it (root mean squares), though their gaps are 17% wider. Where the ionised vacancy barely stays at its site, how far it settles depends on the search. ", "lab_check": "We found no measured thermodynamic level or formation energy of this defect in an amorphous film, so those and their trends with composition are unchecked. In crystalline ZnO, each method makes the vacancy deep, with no stable +1 charge, as is observed. Its filled level's depth there was 32% (1.0 eV) less than its absorption peak's energy in HSE06, which misses our bar of 0.8 eV, and 9 to 11% less in DD-PBE0 and HISS. With no bar set, 53 neutral vacancies' filled levels in amorphous InGaZnO₄ were compared with the mean optical depths of states in two sorts of transistor, which were put down to vacancies only by comparison with DFT. On average HSE06's were 17 and 31% too shallow, DD-PBE0's 36 and 13% too deep, and HISS's within 15%. HSE06's gap of amorphous InGaZnO₄ is 21% under measured ones, and DD-PBE0's and HISS's are 8 to 9% over.", "cell": {"atoms": "In36 Ga24 Zn12 O102", "side_Å": 12.99, "film's_density_g/cm³": 6.15}, "site": "cell 3, site 141 (In2GaZn), an O that was chosen at random, apart from its cell's others", "that_O_in_the_perfect_film": {"its_metals_(and_how_many_O_each_has)": "Ga at 1.89 Å (4 O), Zn at 1.94 Å (4 O), In at 2.18 Å (6 O), In at 2.49 Å (6 O)", "Bader_charge_e": -1.31, "electron's_potential_energy_over_the_mean_at_O_eV": -0.19, "atoms_within_3.5_Å_xyz": "O 0.00 0.00 0.00; Ga 1.32 0.12 -1.34; Zn -1.92 0.03 -0.28; In 0.60 -1.82 1.04; In 0.15 1.34 2.10; O 2.53 -0.80 -0.23; O -0.26 -0.73 2.68; O 1.69 1.92 -1.21; O -1.96 -1.09 -1.93; O -2.14 2.05 -0.48; O 2.20 1.36 1.56; In -0.39 2.80 -1.35; O -0.34 1.25 -2.94; O -1.34 -2.88 0.71; O -3.02 -0.60 1.23; O 0.96 -3.10 -0.83; O 0.44 3.22 0.90; O 1.54 -0.76 -2.93"}, "cell's_gap_eV": {"r²SCAN": 1.45, "HSE06": 2.5, "DD-PBE0": 3.36, "HISS": 3.44, "HSE06, relaxed": 2.59}, "calculated_static_permittivity_in_the_correction": 14.0, "charges": [{"charge": "+2", "starting_structures": "31, of which 9 went to another place or bonding", "has_settled_at_another_O_site": {"its_metals_(and_how_many_O_each_has)": "In at 2.14 Å (5 O), In at 2.16 Å (5 O), In at 2.20 Å (6 O), In at 2.23 Å (6 O)", "Bader_charge_e": -1.29, "electron's_potential_energy_over_the_mean_at_O_eV": 0.09}, "from_the_chosen_site_Å": 5.35, "film's_change": {"furthest_move": "O by 2.76 Å", "move_over_0.5_Å": "9 O, 1 Zn, 1 Ga and 2 In", "bonds_broken": "4 In–O, 2 Ga–O and 4 Zn–O", "bonds_made": "4 In–O, 3 Ga–O and 3 Zn–O"}, "atoms_within_3.5_Å_xyz": "In 0.56 -2.07 -1.00; O 2.15 -1.08 -0.15; In -1.24 0.56 -2.01; O 0.78 -0.09 -2.41; In 2.46 0.91 0.36; In -2.07 0.57 1.58; O -2.61 0.58 -0.48; O 1.34 2.29 -0.77; O -1.42 -1.70 -1.74; O -0.99 2.37 1.42; O -0.30 -2.81 0.80; O 1.58 1.41 2.17; O -0.88 -0.19 3.07; Ga 0.29 3.24 0.38", "formation_energy_eV": {"r²SCAN": 3.02, "HSE06": 3.09, "DD-PBE0": 3.87, "HISS": 4.16, "HSE06, relaxed": 3.18}, "of_which_the_images'_correction_in_r²SCAN_eV": 0.31, "a_lower_form_one_hop_away": {"hop": "the vacancy moves", "barrier_in_r²SCAN_eV": 0.41, "formation_energy_eV": {"r²SCAN": 2.03, "HSE06": 2.2, "DD-PBE0": 2.99, "HISS": 3.37, "HSE06, relaxed": 2.28}}, "formation_energy_at_the_chosen_site,_before_it_settles_eV": {"r²SCAN": 3.78, "HSE06": 3.91, "DD-PBE0": 4.69, "HISS": 5.06, "HSE06, relaxed": 4.01}}, {"charge": "+1", "starting_structures": "3, of which 3 gave electrons to the conduction band", "no_form": "r²SCAN found none here, and the hybrids weren't tried."}, {"charge": "0", "starting_structures": "38, of which 6 gave electrons to the conduction band", "trapped_electrons": {"of_the_highest_filled_level": "Ga with 3 O has 18% (and gains 0.62 e), Zn with 3 O has 17% (and gains 0.44 e)", "closest_of_those_metals": "Ga–Zn at 2.71 Å, against 3.41 in the perfect film"}, "film's_change": {"furthest_move": "Zn by 0.47 Å"}, "atoms_within_3.5_Å_xyz": "Zn -1.46 -0.04 -0.28; Ga 1.05 0.06 -1.31; In 0.66 -1.81 0.99; O -0.24 -0.56 2.45; O 2.39 -0.80 -0.18; O 1.57 1.88 -1.17; In 0.17 1.53 2.27; O -2.08 1.96 -0.45; O -1.99 -1.06 -1.94; O 2.18 1.36 1.57; O -2.89 -0.58 1.11; In -0.43 2.81 -1.39; O -0.38 1.26 -3.00; O -1.29 -2.93 0.71; O 1.53 -0.75 -2.91; O 0.98 -3.14 -0.86; O 0.44 3.26 0.99", "trapped_electrons'_Kohn–Sham_level_eV": {"r²SCAN": -0.77, "HSE06": -1.35, "DD-PBE0": -2.13, "HISS": -1.91, "HSE06, relaxed": -1.4}, "formation_energy_eV": {"r²SCAN": 4.1, "HSE06": 3.87, "DD-PBE0": 3.92, "HISS": 4.36, "HSE06, relaxed": 3.87}, "a_lower_form_one_hop_away": {"hop": "the vacancy moves", "barrier_in_r²SCAN_eV": 2.17, "formation_energy_eV": {"r²SCAN": 3.57, "HSE06": 3.37, "DD-PBE0": 3.42, "HISS": 3.87, "HSE06, relaxed": 3.37}}}], "level_(+2/0)_from_the_conduction_edge_eV": {"r²SCAN": 0.54, "HSE06": 0.39, "DD-PBE0": 0.03, "HISS": 0.1, "HSE06, relaxed": 0.35}, "that_level_with_the_lower_forms_one_hop_away_eV": {"r²SCAN": 0.77, "HSE06": 0.58, "DD-PBE0": 0.22, "HISS": 0.25, "HSE06, relaxed": 0.54}, "stable_charge_at_the_conduction_edge,_before_any_hop": {"r²SCAN": "+2", "HSE06": "+2", "DD-PBE0": "+2", "HISS": "+2", "HSE06, relaxed": "+2"}, "those_methods_agree_on_it": true, "levels_with_every_charge_at_the_chosen_site_eV": {"(+2/0)": {"r²SCAN": 0.16, "HSE06": -0.02, "DD-PBE0": -0.39, "HISS": -0.35, "HSE06, relaxed": -0.07}}, "notes": ["At charge +2, the film doesn't go back once the defect is undone, but in r²SCAN stays 0.13 eV over where it began."], "note_on_the_runs": "A run of rough relaxations has up to four, with the time of all and the steps of the longest.", "run_times": ["rough r²SCAN relaxations of a search, in our DFT code, 21 runs (173 to 174 atoms): 66 to 465 s each on 8 vCPUs (AMD EPYC, Intel Xeon).", "relaxations with a learned potential, and not DFT, 2 runs (173 atoms): 8 s each on one shared H100.", "rough r²SCAN relaxations of a search, in our DFT code, 24 runs (173 to 174 atoms): 102 to 1,866 s each on 4 vCPUs (AMD EPYC, AMD EPYC 9755, Intel Xeon).", "r²SCAN relaxation and single point, in our DFT code, 5 runs (173 to 174 atoms): 190 to 464 s each on 8 vCPUs (AMD EPYC, Intel Xeon).", "single points in HSE06, DD-PBE0, HISS, with the search for lower states, in our DFT code, 2 runs (173 atoms): 42 to 55 s each on one H100.", "HSE06 relaxation and single point, in our DFT code, 2 runs (173 atoms): 26 to 32 s each on one H100.", "single points in HSE06, DD-PBE0, HISS, with the search for lower states, in our DFT code (173 atoms): 904 s on 16 vCPUs (AMD EPYC).", "HSE06 relaxation and single point, in our DFT code (173 atoms): 617 s on 16 vCPUs (AMD EPYC).", "the molecule O₂ in each method, in our DFT code (2 atoms): 291 s on 8 vCPUs (AMD EPYC).", "r²SCAN force constants by finite differences, in our DFT code (174 atoms): 163 s on 8 vCPUs (AMD EPYC).", "single points in HSE06, DD-PBE0, HISS, with the search for lower states, in our DFT code (174 atoms): 47 s on one H200.", "HSE06 relaxation and single point, in our DFT code (174 atoms): 20 s on one H200.", "single points in r²SCAN, HSE06, DD-PBE0, HISS, with the search for lower states, in our DFT code (174 atoms): 126 s on one H200.", "single points in HSE06, with the search for lower states, in our DFT code (174 atoms): 36 s on one H200."]}